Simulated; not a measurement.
{"formula": "C32H28F6N8O4Zn", "space_group": "P-1", "property": "band gap", "method": {"name": "HSE06, without phonons or spin–orbit coupling, but for the values that name the coupling", "program": "dft", "known_error": "In our tests on crystals other than halides to which it gave 4 to 6 eV, HSE06 missed 14 measured band gaps by 0.4 eV on average, nearly always too narrow, and 28 edges of absorption by as much, either way."}, "notes": ["Coordinates of k are in the reciprocal axes of the conventional cell."], "structure": {"cell": {"a": 8.549, "b": 9.189, "c": 11.257, "alpha": 83.12, "beta": 69.02, "gamma": 68.01}, "sites": [["Zn", "1a", 0, 0, 0], ["C", "2i", 0.0108, 0.3094, 0.3957], ["C", "2i", 0.018, 0.184, 0.2063], ["C", "2i", 0.0958, 0.6302, 0.0623], ["C", "2i", 0.1036, 0.9067, 0.608], ["C", "2i", 0.1063, 0.9844, 0.703], ["C", "2i", 0.1611, 0.5715, 0.5238], ["C", "2i", 0.2204, 0.5133, 0.103], ["C", "2i", 0.2278, 0.5923, 0.3933], ["C", "2i", 0.2574, 0.4424, 0.58], ["C", "2i", 0.2694, 0.7339, 0.0894], ["C", "2i", 0.3583, 0.0917, 0.8795], ["C", "2i", 0.3898, 0.4853, 0.3182], ["C", "2i", 0.4188, 0.3354, 0.5053], ["C", "2i", 0.4676, 0.5081, 0.1774], ["C", "2i", 0.4843, 0.3565, 0.3749], ["C", "2i", 0.4674, 0.9915, 0.2329], ["O", "2i", 0.2606, 0.0107, 0.9149], ["O", "2i", 0.3383, 0.2202, 0.9177], ["N", "2i", 0.0232, 0.8004, 0.6673], ["N", "2i", 0.0306, 0.9262, 0.8184], ["N", "2i", 0.1283, 0.7673, 0.0537], ["N", "2i", 0.3292, 0.5814, 0.12], ["H", "2i", -0.0159, 0.6263, 0.0408], ["H", "2i", 0.0897, 0.3663, 0.3213], ["H", "2i", 0.0926, 0.2423, 0.4532], ["H", "2i", 0.0885, 0.2484, 0.1352], ["H", "2i", 0.1535, 0.914, 0.5058], ["H", "2i", 0.1597, 0.0755, 0.6963], ["H", "2i", 0.1518, 0.6929, 0.35], ["H", "2i", 0.2058, 0.4259, 0.682], ["H", "2i", 0.2498, 0.3889, 0.1131], ["H", "2i", 0.3329, 0.814, 0.0929], ["H", "2i", 0.3913, 0.7288, 0.6836], ["H", "2i", 0.444, 0.6053, 0.8694], ["H", "2i", 0.4936, 0.2346, 0.5482], ["H", "2i", 0.4539, 0.4159, 0.8416], ["F", "2i", 0.3475, 0.9185, 0.2678], ["F", "2i", 0.3829, 0.1398, 0.2031], ["F", "2i", 0.4954, 0.999, 0.662]], "relaxed_in": "r²SCAN+rVV10", "starting_structure": "a measured one from the Crystallography Open Database"}, "values": {"band_gap_eV": 5.25, "gap_type": "indirect, but nearly direct", "valence_top_at": "zone-boundary point k = (0.5, 0.5, 0.5)", "conduction_bottom_at": "zone-boundary point k = (0.5, 0, 0.5)", "least_direct_gap_eV": 5.27, "least_direct_gap_at": "zone-boundary point k = (0.5, 0, 0.5)", "band_gap_with_spin_orbit_eV": 5.25}, "ground_state": {"method": "r²SCAN+rVV10", "program": "dft", "energy_above_hull_meV_per_atom": 280, "band_gap_eV": 4.39, "magnetic_order": "none"}, "notes_on_the_results": {"notes": ["Spin–orbit coupling doesn't change the gap in r²SCAN on this structure, and so is taken not to change HSE06's."]}, "run_times": {"this_property": ["HSE06 single point with band energies (79 atoms, 12 k-points, bands at 6 k-points): 39 s on 32 vCPUs (AMD EPYC).", "r²SCAN single point, 2 runs (79 atoms): 7 s (18 k-points) and 25 s (60 k-points) on 16 vCPUs (AMD EPYC).", "r²SCAN single point with band energies, 3 runs (79 atoms, 18 k-points): from 15 s (bands at 15 k-points) to 43 s (bands at 60 k-points) on 16 vCPUs (AMD EPYC), summing to 91 s.", "r²SCAN+SOC single point with band energies (79 atoms, 18 k-points, with a search for the band edges over many further k-points): 50 s on 16 vCPUs (AMD EPYC).", "Together these used 67 vCPU-minutes.", "Of these, the runs added for a study of the band edges with spin–orbit coupling (methods run: r²SCAN, r²SCAN+SOC) used 46 vCPU-minutes.", "A calculation may also rest on runs that weren't added for it."]}}